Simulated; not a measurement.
{"formula": "RhUS3", "space_group": "Pnma", "property": "orbital make-up of the electronic states", "method": {"name": "r²SCAN, with Löwdin's projections of the states", "program": "our DFT code", "known_error": "In our tests on 61 crystals, our DFT code and VASP agreed within 0.05 eV on a centre and 1 point on a share nine times in ten, but another choice of orbitals often changes a share by 10 to 60% of itself, and typically moves a centre by 0.1 eV, or by 0.3 for an early metal's d and 0.7 for a metal's p."}, "notes": ["Our DFT code projects the states on free atoms' orbitals, made orthogonal by Löwdin's method, and our own script averages over energy, so counts and shares are approximate.", "A shell's centre is the mean energy of the middle 80% of its filled states, over all its element's atoms, and its marks are the means around their 10% and 90% points. Its count includes its share of the bonds, so a formally empty shell has one too.", "Energies are from the Fermi level, and states are counted down to −12 eV, or −17 for U 6d and S 3p. A shell may have gaps between its marks, so its centre is a mean and needn't be a level. Weight in a distant band can pull a mark far out, and the centre too.", "In reality the 5f states of U are much changed by spin–orbit coupling and by correlation, which are left out, so their figures are only a rough guide.", "Densities of states are of both spins, and are converged to about 5%, except beside narrow peaks and in dips. Those at the Fermi level are averaged over about 0.1 eV, so beside a steep edge they take in its tail.", "The rest of the states lies in shells that aren't named, such as most elements' outer s, or in no orbital, as between the atoms. Most metals' empty p shells aren't projected on, so their neighbours' counts and shares take in part of that weight.", "The d shell of U is wide enough to take in part of the neighbours' states, so its weight in the filled states and at the Fermi level can be too high.", "The remaining notes are on the crystal's structure and ground state.", "A partly filled 5f shell has several states in r²SCAN, and a calculation can end in one that is up to 0.1 eV per atom above the lowest, with another gap and another ranking of the magnetic orders.", "The ground state's moments on uranium are the spins alone, without the orbital moments that spin–orbit coupling brings. The real moments on uranium, and their order, may be quite different, or they may vanish.", "r²SCAN puts the filled 5f levels of uranium too high and the empty ones too low, which can close a gap.", "r²SCAN can give a metal moments that are too large, or that the real one lacks, and can choose the wrong order."], "caution": "The crystal's structure or ground state is in some doubt; see the notes after the results.", "structure": {"cell": {"a": 7.132, "b": 8.635, "c": 6.064}, "sites": [["Rh", "4a", 0, 0, 0], ["U", "4c", 0.1166, 0.25, 0.4355], ["S", "4c", 0.4496, 0.25, 0.6477], ["S", "8d", 0.1813, 0.553, 0.6597]], "relaxed_in": "r²SCAN", "starting_structure": "a measured one from the Crystallography Open Database"}, "values": {"filled_shells": {"Rh 4d": {"electrons_per_atom": 8.0, "centre_eV": -3.03, "lower_mark_eV": -5.7, "upper_mark_eV": -1.1}, "U 6d": {"electrons_per_atom": 2.3, "centre_eV": null, "lower_mark_eV": null, "upper_mark_eV": -2.1}, "U 5f": {"electrons_per_atom": 3.0, "centre_eV": -1.05, "lower_mark_eV": -3.5, "upper_mark_eV": -0.4}, "S 3p": {"electrons_per_atom": 4.4, "centre_eV": -4.13, "lower_mark_eV": -6.2, "upper_mark_eV": -1.7}}, "states_at_the_fermi_level_per_eV_per_atom": 0.43, "mean_states_per_eV_per_atom_in_ranges_from_the_fermi_level": {"−1.5 to 0 eV": 0.66, "−0.3 to 0 eV": 0.47, "0 to 0.3 eV": 0.47, "0 to 1.5 eV": 0.92}, "shares_at_the_fermi_level_percent": {"U 5f": 36, "Rh 4d": 32, "S 3p": 22, "U 6d": 4, "the rest": 6}, "states_at_the_fermi_level_per_eV_per_atom_of_its_element": {"Rh 4d": 0.69, "U 6d": 0.087, "U 5f": 0.77, "S 3p": 0.16}}, "ground_state": {"method": "r²SCAN", "program": "our DFT code", "energy_above_hull_meV_per_atom": 25, "magnetic_order": "antiferromagnetic", "kind_of_order_is_decided_in_this_method": false}, "notes_on_the_results": {"notes": ["Part of U 6d lies far down, among the s bands, which pull its lower mark down to −13.7 eV, and can pull its centre too, which comes out at −6.00 eV, so neither is given as a value.", "Within 1.5 eV of the Fermi level the density of states, per eV and atom and averaged over about 0.1 eV, is highest (1.65) at −0.65 eV. It stays above half of that from −0.72 to −0.53 eV. Unaveraged, it is under 0.002, as in a gap or a very light band, from about −1.03 to −0.83 eV.", "The remaining notes are on the crystal's structure and ground state.", "The magnetic order is undecided, since the lowest states are too close to rank with confidence."]}, "run_times": {"this_property": ["Our DFT code, r²SCAN single point with density of states (40 atoms, 80 k-points, 441-point k-mesh for the density of states, spin-polarised): 6.5 min on 16 vCPUs (AMD EPYC)."]}}